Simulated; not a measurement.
{"formula": "WGe2", "space_group": "Pnma", "property": "Seebeck coefficient against doping and temperature", "of": {"carriers": "electrons"}, "method": {"name": "Boltzmann equation at a constant relaxation time, on r²SCAN's bands with spin–orbit coupling", "program": "The DFT code and BoltzTraP2 26.3.1", "known_error": "In our tests on six undoped semimetals at 300 K, it had the wrong sign in four, and missed the measured coefficients by 9 to 177 μV/K. In later tests with the DFT code on ScAs and WSi₂, whose bands overlap by over 1 eV, it had the right signs, and missed their small coefficients by up to 7 μV/K. Our only test on a doped crystal whose bands overlap by over 0.1 eV in r²SCAN was Cu₃SbSe₄, which is really a semiconductor, and there it missed measured coefficients by up to 340 μV/K. Our checks add no k-points between the lines that a note describes, so a value can occasionally be off by several times what they show, above all where many bands cross near an edge, as in a supercell."}, "notes": ["Each mass is that of one parabolic band with as many electrons and the same conductivity or Seebeck coefficient. Those are of the electrons alone, and count the undoped crystal's own among them.", "The values without an axis are for grains of all orientations side by side.", "While one sign of carrier conducts, the coefficient depends on how the relaxation time changes with energy, and not on its length. The second set of values has scattering in proportion to the density of states, which in doped crystals missed measurements by more, nearly always falling short, and sometimes had the wrong sign. Among undoped semimetals it had the measured sign in CoSi, NbP, NbAs, TaAs and ScAs, but on r²SCAN's bands not in Fe₂VAl.", "Doping only moves the Fermi level in the static crystal's bands, which is crude at 10²¹ per cm³. Phonon drag and polarons are left out, and whether the crystal can be so doped or so heated isn't calculated."], "caution": "Some of these results are doubtful; see the notes after them.", "structure": {"cell": {"a": 6.377, "b": 3.466, "c": 8.539}, "sites": [["W", "4c", 0.2486, 0.25, 0.1706], ["Ge", "4c", 0.0645, 0.25, 0.8685], ["Ge", "4c", 0.1337, 0.25, 0.4598]], "relaxed_in": "r²SCAN", "starting_structure": "a calculated one from the Materials Project"}, "values": {"net_doping_per_cm3": [1e+18, 1e+19, 1e+20, 1e+21], "seebeck_coefficient_microvolt_per_K": {"300 K": [7, 7, 5, -17], "600 K": [9, 9, 6, -31], "900 K": [5, 4, 0, -40]}, "seebeck_coefficient_with_scattering_by_density_of_states_microvolt_per_K": {"300 K": [-13, -13, -15, -18], "600 K": [-16, -16, -20, -32], "900 K": [-23, -23, -26, -38]}, "seebeck_coefficient_by_axis_microvolt_per_K": {"a": {"300 K": [-23, -23, -25, -23], "600 K": [-35, -36, -39, -45], "900 K": [-42, -43, -47, -61]}, "b": {"300 K": [36, 36, 35, -4], "600 K": [57, 57, 56, 2], "900 K": [65, 65, 64, 11]}, "c": {"300 K": [-6, -6, -6, -18], "600 K": [-17, -17, -18, -38], "900 K": [-34, -34, -36, -55]}}, "conductivity_over_relaxation_time_1e18_per_ohm_m_s": {"300 K": [41, 40, 40, 46], "600 K": [43, 43, 42, 49], "900 K": [46, 46, 46, 53]}, "conductivity_over_relaxation_time_by_axis_1e18_per_ohm_m_s": {"a": {"300 K": [30, 31, 32, 57], "600 K": [34, 34, 36, 58], "900 K": [39, 39, 40, 61]}, "b": {"300 K": [51, 51, 48, 32], "600 K": [54, 54, 51, 36], "900 K": [57, 57, 55, 41]}, "c": {"300 K": [40, 40, 40, 49], "600 K": [40, 40, 41, 52], "900 K": [42, 42, 43, 57]}}, "undoped_seebeck_coefficient_microvolt_per_K": {"300 K": 7, "600 K": 9, "900 K": 5}, "undoped_seebeck_coefficient_with_scattering_by_density_of_states_microvolt_per_K": {"300 K": -13, "600 K": -16, "900 K": -23}, "undoped_seebeck_coefficient_by_axis_microvolt_per_K": {"a": {"300 K": -23, "600 K": -35, "900 K": -42}, "b": {"300 K": 36, "600 K": 57, "900 K": 65}, "c": {"300 K": -6, "600 K": -17, "900 K": -34}}, "undoped_conductivity_over_relaxation_time_1e18_per_ohm_m_s": {"300 K": 41, "600 K": 43, "900 K": 46}, "undoped_conductivity_over_relaxation_time_by_axis_1e18_per_ohm_m_s": {"a": {"300 K": 30, "600 K": 34, "900 K": 39}, "b": {"300 K": 52, "600 K": 54, "900 K": 57}, "c": {"300 K": 40, "600 K": 40, "900 K": 42}}, "undoped_carriers_of_each_sign_per_cm3": {"300 K": 3.8e+20, "600 K": 4.2e+20, "900 K": 5e+20}, "fermi_level_above_the_conduction_band_bottom_eV": {"300 K": [0.22, 0.23, 0.24, 0.4], "600 K": [0.23, 0.23, 0.25, 0.4], "900 K": [0.24, 0.24, 0.25, 0.4]}, "conductivity_mass_in_electron_masses": {"300 K": [0.53, 0.53, 0.54, 0.66], "600 K": [0.56, 0.56, 0.57, 0.67], "900 K": [0.59, 0.6, 0.6, 0.68]}, "seebeck_mass_in_electron_masses": {"300 K": [0.81, 0.81, 0.81, 0.88], "600 K": [0.83, 0.83, 0.83, 0.92], "900 K": [0.86, 0.86, 0.87, 0.94]}, "highest_power_factor_over_relaxation_time_1e10_W_per_m_K2_s": {"300 K": 1.3, "600 K": 4.7, "900 K": 8.4}, "doping_at_that_power_factor_per_cm3": {"300 K": 1e+21, "600 K": 1e+21, "900 K": 1e+21}, "seebeck_coefficient_at_that_power_factor_microvolt_per_K": {"300 K": -17, "600 K": -31, "900 K": -40}, "overlap_of_these_bands_eV": 0.45}, "ground_state": {"method": "r²SCAN", "program": "dft", "energy_above_hull_meV_per_atom": 69, "magnetic_order": "none"}, "notes_on_the_results": {"notes": ["The undoped crystal's own electrons and holes change the coefficient by 10 μV/K or more up to 10²⁰ per cm³ at 300 K, up to 10²¹ at 600 K and up to 10²¹ at 900 K, and the second set's often at heavier doping and lower temperature too. Those values, of which some even have their sign reversed, hang on the overlap, and on giving electrons and holes the same relaxation time. HSE06 gives these bands no gap.", "The bands have an overlap of 0.45 eV, against an overlap of 0.52 eV without spin–orbit coupling. A narrow gap or an overlap can change much with the method, and these results with it.", "Within 0.3 eV of their bottom, the conduction bands have minima at a point near k = (0, 0.06, 0) (2 valleys), at a point near k = (0, 0.16, 0.17) (4 valleys, 0.09 eV higher) and at a point near k = (0, 0.13, 0) (2 valleys, 0.26 eV higher). Here k is in the reciprocal axes of the conventional cell. Valleys with a barrier of under 15 meV between them count as one. Where two bands cross, the interpolation can make the crossing look like a valley.", "The sums count the calculated bands' states within 1.2 eV of the band edges, with BoltzTraP2's limit on the Fermi function's argument (fd._FD_XMAX) set to 60. For the second set, our script finds the mean squared velocity at each energy in bins of 0.005 meV, on up to eight randomly shifted k-meshes.", "BoltzTraP2 interpolated the bands from 1,677 k-points that symmetry leaves distinct, and misses further points near the edges by about 1 meV. The crystal's lattice planes lie up to 8.5 Å apart, so each k-point near a band edge was put on a line of 12 across the zone, at right angles to those planes. As a check, the sums were repeated with lines of half as many, and with a Fourier series that is smoother from one line to the next, and on a coarser mesh of the interpolated bands, each time with other random shifts. That changes the given tables of Seebeck coefficients and conductivities by 4% or less, with a coefficient's size taken as at least 86 μV/K and at most 500.", "If the real crystal has a gap, even HSE06 may leave it too narrow or closed, since the structure was relaxed without one, which can move the bonds that set it.", "The undoped values hang on the overlap, and the coefficient above all on the assumption that electrons and holes have the same relaxation time. At 300, 600 and 900 K the two sets disagree even in its sign, so the bands alone don't settle it.", "The highest power factor is sought among the dopings of 10¹⁷ to 10²¹ per cm³ that give the coefficient the carriers' own sign, and leave the Fermi level within 0.5 eV of the overlap. At 300, 600 and 900 K it is still rising at one of those limits. At 300, 600 and 900 K its coefficient is under 100 μV/K in size, so the carriers' own conduction of heat would leave a poor thermoelectric.", "The remaining notes are on the crystal's structure and ground state.", "Learned potentials relaxed some other structures of this formula and put them higher, and DFT didn't calculate them, so one may still be lower."]}, "run_times": {"this_property": ["r²SCAN+SOC single point with band energies, 11 runs (12 atoms, 270 k-points): from 31 s (bands at 46 k-points) to 2.3 min (bands at 207 k-points) on 16 vCPUs, summing to 13 min.", "BoltzTraP2, band interpolation and Boltzmann transport, 4 runs (12 atoms, 10 bands): from 32 s to 71 s (both of those: 1,677 irreducible k-points) on 4 vCPUs (AMD EPYC), summing to 3.7 min.", "BoltzTraP2, band interpolation and search for valleys (12 atoms, 10 bands, 650 irreducible k-points): 21 s on 4 vCPUs (AMD EPYC).", "Together these used 3.9 vCPU-hours."]}}